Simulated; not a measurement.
{"formula": "Y2NiRh4As3", "space_group": "P-4m2", "property": "orbital make-up of the electronic states", "method": {"name": "r²SCAN, with Löwdin's projections of the states", "program": "our DFT code", "known_error": "In our tests on 61 crystals, our DFT code and VASP agreed within 0.05 eV on a centre and 1 point on a share nine times in ten, but another choice of orbitals often changes a share by 10 to 60% of itself, and typically moves a centre by 0.1 eV, or by 0.3 for an early metal's d and 0.7 for a metal's p."}, "notes": ["Our DFT code projects the states on free atoms' orbitals, made orthogonal by Löwdin's method, and our own script averages over energy, so counts and shares are approximate.", "A shell's centre is the mean energy of the middle 80% of its filled states, over all its element's atoms, and its marks are the means around their 10% and 90% points. Its count includes its share of the bonds, so a formally empty shell has one too.", "Energies are from the Fermi level, and states are counted down to −12 eV, or −17 for Y 4d, As 4s and As 4p. A shell may have gaps between its marks, so its centre is a mean and needn't be a level. Weight in a distant band can pull a mark far out, and the centre too.", "Densities of states are of both spins, and are converged to about 5%, except beside narrow peaks and in dips. Those at the Fermi level are averaged over about 0.1 eV, so beside a steep edge they take in its tail.", "The rest of the states lies in shells that aren't named, such as most elements' outer s, or in no orbital, as between the atoms. Most metals' empty p shells aren't projected on, so their neighbours' counts and shares take in part of that weight.", "The d shell of Y is wide enough to take in part of the neighbours' states, so its weight in the filled states and at the Fermi level can be too high.", "The remaining notes are on the crystal's structure and ground state.", "r²SCAN can give a metal moments that are too large, or that the real one lacks, and can choose the wrong order."], "caution": "The crystal's structure or ground state is in some doubt; see the notes after the results.", "values": {"filled_shells": {"Y 4d": {"electrons_per_atom": 2.1, "centre_eV": -2.82, "lower_mark_eV": null, "upper_mark_eV": -0.5}, "Ni 3d": {"electrons_per_atom": 8.8, "centre_eV": -1.87, "lower_mark_eV": -3.7, "upper_mark_eV": -0.6}, "Rh 4d": {"electrons_per_atom": 8.3, "centre_eV": -3.16, "lower_mark_eV": -5.4, "upper_mark_eV": -1.2}, "As 4s": {"electrons_per_atom": 1.5, "centre_eV": -12.42, "lower_mark_eV": -12.9, "upper_mark_eV": -8.2}, "As 4p": {"electrons_per_atom": 3.6, "centre_eV": -4.75, "lower_mark_eV": -6.4, "upper_mark_eV": -1.2}}, "states_at_the_fermi_level_per_eV_per_atom": 0.5, "mean_states_per_eV_per_atom_in_ranges_from_the_fermi_level": {"−1.5 to 0 eV": 0.78, "−0.3 to 0 eV": 0.46, "0 to 0.3 eV": 0.59, "0 to 1.5 eV": 0.51}, "shares_at_the_fermi_level_percent": {"Rh 4d": 40, "Ni 3d": 25, "Y 4d": 16, "As 4p": 13, "As 4s": 1, "the rest": 6}, "states_at_the_fermi_level_per_eV_per_atom_of_its_element": {"Y 4d": 0.41, "Ni 3d": 1.23, "Rh 4d": 0.5, "As 4s": 0.014, "As 4p": 0.21}}, "structure": {"cell": {"a": 4.114, "c": 10.063}, "sites": [["Y", "2g", 0, 0.5, 0.2414], ["Ni", "1a", 0, 0, 0], ["Rh", "1c", 0.5, 0.5, 0.5], ["Rh", "1d", 0, 0, 0.5], ["Rh", "2g", 0, 0.5, 0.8735], ["As", "1b", 0.5, 0.5, 0], ["As", "2g", 0, 0.5, 0.6399]], "relaxed_in": "r²SCAN", "starting_structure": "a calculated one from the Alexandria database"}, "ground_state": {"method": "r²SCAN", "program": "our DFT code", "energy_above_hull_meV_per_atom": 53, "magnetic_order": "ferromagnetic", "kind_of_order_is_decided_in_this_method": false}, "notes_on_the_results": {"notes": ["Part of Y 4d lies far down, among the s bands, which pull its lower mark down to −8.1 eV, so that isn't given as a value.", "Within 1.5 eV of the Fermi level the density of states, per eV and atom and averaged over about 0.1 eV, is highest (1.22) at −1.15 eV. Within 1.5 eV of the Fermi level it is lowest (0.34) at the upper end of that range.", "The remaining notes are on the crystal's structure and ground state.", "The magnetic order is undecided, since the lowest states are too close to rank with confidence."]}, "run_times": {"this_property": ["Our DFT code, r²SCAN single point with density of states (10 atoms, 324 k-points, 1,792-point k-mesh for the density of states, spin-polarised): 77 s on 16 vCPUs (AMD EPYC)."]}}